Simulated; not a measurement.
{"formula": "MgCO3", "space_group": "R-3c", "property": "shifts of the vibrations at Γ with pressure", "method": {"name": "harmonic modes at Γ, from force constants by perturbation theory in r²SCAN, in cells with 2% less and more volume, with the shape and atoms relaxed", "program": "The DFT code, with our own scripts for the modes and their slopes", "known_error": "In our tests on 14 insulators without moments, half of 62 measured slopes, all under 10 cm⁻¹ per GPa, were met within 0.4, and nine in ten within 1.1."}, "notes": ["A Grüneisen parameter is −d ln ν/d ln V, and a slope is that times the frequency over the bulk modulus, both at zero pressure and 0 K.", "Polar modes are taken at their transverse frequencies.", "In our tests, two codes' Grüneisen parameters differed by up to 0.15 for lines above 170 cm⁻¹, and mostly by up to 0.4 for those from 90 to 150, and none under 90 was compared.", "The remaining notes are on the crystal's structure and ground state.", "The gap in r²SCAN is typically 20 to 30% too narrow, by our tests."], "caution": "The crystal's structure or ground state is in some doubt; see the notes after the results.", "structure": {"cell": {"a": 4.636, "c": 14.949}, "sites": [["Mg", "6b", 0, 0, 0], ["C", "6a", 0, 0, 0.25], ["O", "18e", 0.277, 0, 0.25]], "relaxed_in": "r²SCAN", "starting_structure": "a measured one from the Crystallography Open Database"}, "values": {"highest_mode_slope_cm-1_per_GPa": 4.7, "highest_mode_gruneisen_parameter": 0.36, "least_gruneisen_parameter_of_modes_from_50_cm-1": -0.01, "modes": [{"frequency_cm-1": 218, "symmetry": "Eg", "allowed_in": "Raman", "gruneisen_parameter": 1.98, "slope_cm-1_per_GPa": 3.8, "kinetic_energy_and_motion": "O 82%, C 18%; shifts CO₃ groups"}, {"frequency_cm-1": 230, "symmetry": "Eu", "allowed_in": "infrared", "gruneisen_parameter": 0.12, "slope_cm-1_per_GPa": 0.2, "kinetic_energy_and_motion": "O 82%, Mg 17%; turns CO₃ groups"}, {"frequency_cm-1": 236, "symmetry": "A2u", "allowed_in": "infrared", "gruneisen_parameter": 0.35, "slope_cm-1_per_GPa": 0.7, "kinetic_energy_and_motion": "O 65%, Mg 33%"}, {"frequency_cm-1": 310, "symmetry": "Eu", "allowed_in": "infrared", "gruneisen_parameter": 2.19, "slope_cm-1_per_GPa": 6.0, "kinetic_energy_and_motion": "Mg 96%; stretches Mg–O"}, {"frequency_cm-1": 313, "symmetry": "A2g", "allowed_in": "neither Raman nor infrared", "gruneisen_parameter": 1.31, "slope_cm-1_per_GPa": 3.6, "kinetic_energy_and_motion": "O 92%; turns CO₃ groups"}, {"frequency_cm-1": 337, "symmetry": "Eg", "allowed_in": "Raman", "gruneisen_parameter": 1.7, "slope_cm-1_per_GPa": 5.1, "kinetic_energy_and_motion": "O 99%; turns CO₃ groups"}, {"frequency_cm-1": 367, "symmetry": "Eu", "allowed_in": "infrared", "gruneisen_parameter": 2.57, "slope_cm-1_per_GPa": 8.3, "kinetic_energy_and_motion": "Mg 58%, O 38%; stretches Mg–O"}, {"frequency_cm-1": 370, "symmetry": "A2g", "allowed_in": "neither Raman nor infrared", "gruneisen_parameter": 1.88, "slope_cm-1_per_GPa": 6.1, "kinetic_energy_and_motion": "O 83%, C 17%; shifts CO₃ groups"}, {"frequency_cm-1": 376, "symmetry": "A1u", "allowed_in": "neither Raman nor infrared", "gruneisen_parameter": 1.29, "slope_cm-1_per_GPa": 4.3, "kinetic_energy_and_motion": "Mg 100%; stretches Mg–O"}, {"frequency_cm-1": 377, "symmetry": "A2u", "allowed_in": "infrared", "gruneisen_parameter": 2.79, "slope_cm-1_per_GPa": 9.3, "kinetic_energy_and_motion": "O 57%, Mg 38%; stretches Mg–O"}, {"frequency_cm-1": 736, "symmetry": "Eg", "allowed_in": "Raman", "gruneisen_parameter": 0.34, "slope_cm-1_per_GPa": 2.2, "kinetic_energy_and_motion": "O 93%; bends CO₃ groups"}, {"frequency_cm-1": 744, "symmetry": "Eu", "allowed_in": "infrared", "gruneisen_parameter": 0.4, "slope_cm-1_per_GPa": 2.6, "kinetic_energy_and_motion": "O 92%; bends CO₃ groups"}, {"frequency_cm-1": 865, "symmetry": "A2u", "allowed_in": "infrared", "gruneisen_parameter": -0.01, "slope_cm-1_per_GPa": -0.1, "kinetic_energy_and_motion": "C 78%, O 21%; bends CO₃ groups"}, {"frequency_cm-1": 873, "symmetry": "A2g", "allowed_in": "neither Raman nor infrared", "gruneisen_parameter": 0.0, "slope_cm-1_per_GPa": 0.0, "kinetic_energy_and_motion": "C 75%, O 25%; bends CO₃ groups"}, {"frequency_cm-1": 1104, "symmetry": "A1g", "allowed_in": "Raman", "gruneisen_parameter": 0.32, "slope_cm-1_per_GPa": 3.2, "kinetic_energy_and_motion": "O 100%; stretches C–O symmetrically"}, {"frequency_cm-1": 1106, "symmetry": "A1u", "allowed_in": "neither Raman nor infrared", "gruneisen_parameter": 0.34, "slope_cm-1_per_GPa": 3.3, "kinetic_energy_and_motion": "O 100%; stretches C–O symmetrically"}, {"frequency_cm-1": 1439, "symmetry": "Eu", "allowed_in": "infrared", "gruneisen_parameter": 0.35, "slope_cm-1_per_GPa": 4.4, "kinetic_energy_and_motion": "C 73%, O 27%; stretches C–O antisymmetrically"}, {"frequency_cm-1": 1458, "symmetry": "Eg", "allowed_in": "Raman", "gruneisen_parameter": 0.36, "slope_cm-1_per_GPa": 4.7, "kinetic_energy_and_motion": "C 75%, O 25%; stretches C–O antisymmetrically"}], "bulk_modulus_GPa": 113, "percent_change_of_axes_for_1_percent_of_volume": {"a": 0.24, "c": 0.53}}, "measured": ["The measured highest Raman-active phonon that isn't an LO mode is 1446 cm⁻¹, at room temperature, by Raman scattering, on a single crystal (Liang et al., Minerals, 2023).", "A measured frequency includes anharmonicity, which a harmonic one leaves out, and a mode that the measurement doesn't see can lie higher.", "Measured: bulk modulus 102.8 GPa (magnesite, 298 K).", "Measured: bulk modulus 103 GPa (magnesite, powder, K0' = 4, high-pressure X-ray diffraction).", "Measured: bulk modulus 117 GPa (magnesite, single crystal, high-pressure single-crystal XRD)."], "ground_state": {"method": "r²SCAN", "program": "dft", "energy_above_hull_meV_per_atom": 0, "magnetic_order": "none"}, "notes_on_the_results": {"notes": ["A separate calculation of its harmonic spectrum, by frozen waves, found no imaginary mode at its own wavevectors.", "The remaining notes are on the crystal's structure and ground state.", "Learned potentials relaxed some other structures of this formula and put them higher, and DFT didn't calculate them, so one may still be lower."]}, "run_times": {"this_property": ["r²SCAN relaxation in a fixed cell, 5 runs (10 atoms, 448 k-points): from 4 s (2 steps) to 7 s (3 steps) on 16 vCPUs, summing to 28 s.", "r²SCAN DFPT Γ-point phonons with their ground state, 3 runs (10 atoms, 100 k-points): 9 to 10 s each on 16 vCPUs (AMD EPYC), summing to 29 s.", "Together these used 15 vCPU-minutes."]}}